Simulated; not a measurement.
{"formula": "Ca3MoO6", "space_group": "C2/m", "property": "Seebeck coefficient against doping and temperature", "of": {"carriers": "electrons"}, "method": {"name": "Boltzmann equation at a constant relaxation time, on HSE06's bands with spin–orbit coupling, as our own script fitted them to its levels and r²SCAN's", "program": "The DFT code and BoltzTraP2 26.3.1", "known_error": "In our only tests with gaps over 1 eV in r²SCAN, on three oxides and TiCoSb, whose gaps reach 2.2 eV, it fell short of all 14 measured coefficients, typically by a third."}, "notes": ["BoltzTraP2 interpolated the bands from 303 k-points that symmetry leaves distinct, and misses further points near the edges by about 1 meV.", "Each mass is that of one parabolic band with as many electrons and the same conductivity or Seebeck coefficient.", "The values without an axis are for grains of all orientations side by side. In so low a symmetry the axes are the conductivity's principal ones, which are found anew at each doping and temperature.", "While one sign of carrier conducts, the coefficient depends on how the relaxation time changes with energy, and not on its length. The second set of values has scattering in proportion to the density of states, which in doped crystals missed measurements by more, nearly always falling short, and sometimes had the wrong sign.", "Doping only moves the Fermi level in the static crystal's bands, which is crude at 10²¹ per cm³. Phonon drag and polarons are left out, and whether the crystal can be so doped or so heated isn't calculated.", "The remaining notes are on the crystal's structure and ground state.", "The gap in r²SCAN is typically 20 to 30% too narrow, by our tests."], "caution": "The crystal's structure or ground state is in some doubt; see the notes after the results.", "values": {"net_doping_per_cm3": [1e+18, 1e+19, 1e+20, 1e+21], "seebeck_coefficient_microvolt_per_K": {"300 K": [-576, -380, -202, -92], "600 K": [-709, -511, -318, -152], "900 K": [-769, -571, -374, -188]}, "seebeck_coefficient_with_scattering_by_density_of_states_microvolt_per_K": {"300 K": [-490, -295, -116, -31], "600 K": [-603, -406, -215, -71], "900 K": [-675, -477, -282, -110]}, "seebeck_coefficient_by_axis_microvolt_per_K": {"best conducting": {"300 K": [-581, -385, -207, -87], "600 K": [-706, -508, -315, -143], "900 K": [-762, -564, -367, -179]}, "second": {"300 K": [-572, -376, -198, -89], "600 K": [-703, -506, -313, -148], "900 K": [-763, -565, -369, -182]}, "third": {"300 K": [-555, -359, -184, -145], "600 K": [-746, -549, -361, -211], "900 K": [-822, -624, -428, -240]}}, "conductivity_over_relaxation_time_1e18_per_ohm_m_s": {"300 K": [0.021, 0.2, 2.0, 16], "600 K": [0.017, 0.17, 1.7, 15], "900 K": [0.014, 0.14, 1.4, 12]}, "conductivity_over_relaxation_time_by_axis_1e18_per_ohm_m_s": {"best conducting": {"300 K": [0.036, 0.35, 3.5, 30], "600 K": [0.03, 0.3, 2.9, 26], "900 K": [0.024, 0.24, 2.3, 21]}, "second": {"300 K": [0.021, 0.21, 2.0, 16], "600 K": [0.017, 0.17, 1.6, 14], "900 K": [0.013, 0.13, 1.3, 12]}, "third": {"300 K": [0.0051, 0.051, 0.45, 3.5], "600 K": [0.0044, 0.044, 0.43, 4.5], "900 K": [0.0045, 0.045, 0.45, 4.6]}}, "fermi_level_above_the_conduction_band_bottom_eV": {"300 K": [-0.1, -0.04, 0.03, 0.15], "600 K": [-0.28, -0.16, -0.04, 0.12], "900 K": [-0.49, -0.31, -0.13, 0.07]}, "conductivity_mass_in_electron_masses": {"300 K": [1.4, 1.4, 1.4, 1.7], "600 K": [1.7, 1.7, 1.7, 1.9], "900 K": [2.0, 2.0, 2.1, 2.3]}, "seebeck_mass_in_electron_masses": {"300 K": [1.9, 1.9, 2.1, 3.3], "600 K": [2.6, 2.7, 2.7, 3.1], "900 K": [2.8, 2.8, 2.8, 2.9]}, "highest_power_factor_over_relaxation_time_1e10_W_per_m_K2_s": {"300 K": 14, "600 K": 34, "900 K": 43}, "doping_at_that_power_factor_per_cm3": {"300 K": 1e+21, "600 K": 1e+21, "900 K": 1e+21}, "seebeck_coefficient_at_that_power_factor_microvolt_per_K": {"300 K": -92, "600 K": -152, "900 K": -188}, "with_a_coefficient_of_at_least_100_microvolt_per_K": {"highest_power_factor_over_relaxation_time_1e10_W_per_m_K2_s": {"300 K": 14}, "doping_at_that_power_factor_per_cm3": {"300 K": 8e+20}, "seebeck_coefficient_at_that_power_factor_microvolt_per_K": {"300 K": -101}}, "gap_of_these_bands_eV": 3.72}, "structure": {"cell": {"a": 9.689, "b": 5.7, "c": 5.658, "beta": 123.59}, "sites": [["Ca", "2a", 0, 0, 0], ["Ca", "4i", 0.2466, 0, 0.7164], ["Mo", "2d", 0, 0.5, 0.5], ["O", "4i", 0.2816, 0, 0.1576], ["O", "8j", 0.0704, 0.2651, 0.3455]], "relaxed_in": "r²SCAN", "starting_structure": "a calculated one from the Alexandria database"}, "ground_state": {"method": "r²SCAN", "program": "dft", "energy_above_hull_meV_per_atom": 44, "magnetic_order": "none"}, "notes_on_the_results": {"notes": ["The bands are r²SCAN's, corrected by a fit to HSE06's own levels at 57 k-points. Near the edges the fit misses a point that is left out of it by about 6 meV, on average.", "The bands have a gap of 3.72 eV, against a gap of 2.71 eV in r²SCAN with spin–orbit coupling.", "Within 0.3 eV of their bottom, the conduction bands have minima at the zone-boundary point k = (1, 0, 0) (one valley), at Γ (one valley, 0.08 eV higher) and at the zone-boundary point k = (0.5, 0.5, −0.5) (2 valleys, 0.15 eV higher). Here k is in the reciprocal axes of the conventional cell. Valleys with a barrier of under 15 meV between them count as one.", "The highest power factor is sought among the dopings of 10¹⁷ to 10²¹ per cm³ that give the coefficient the carriers' own sign, and leave the Fermi level within 0.5 eV of the gap. At 300, 600 and 900 K it is still rising at one of those limits. At 300 K its coefficient is under 100 μV/K in size, so the carriers' own conduction of heat would leave a poor thermoelectric.", "The remaining notes are on the crystal's structure and ground state.", "The crystal lies 44 meV per atom above another structure of this formula, one from Alexandria in space group R-3."]}, "run_times": {"this_property": ["r²SCAN+SOC single point with band energies, 6 runs (10 atoms, 4×4×4 k-mesh): from 8 s (bands at 11 k-points) to 25 s (bands at 120 k-points) on 16 vCPUs (Intel Xeon), summing to 92 s.", "Gaussian-process model of a hybrid's correction to the bands, 3 runs: 2 s each on 4 vCPUs (Intel Xeon), summing to 6 s.", "HSE06+SOC single point with band energies, 2 runs (10 atoms, 36 k-points, light settings): 55 s (bands at 19 k-points) and 2.9 min (bands at 24 k-points) on 16 vCPUs (Intel Xeon).", "BoltzTraP2, band interpolation and Boltzmann transport (10 atoms, 11 bands, 303 irreducible k-points): 7 s on 4 vCPUs (Intel Xeon).", "BoltzTraP2, band interpolation and search for valleys (10 atoms, 11 bands, 303 irreducible k-points): 4 s on 4 vCPUs (Intel Xeon).", "Together these used 86 vCPU-minutes."]}}